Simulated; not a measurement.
{"formula": "ThH2Br2", "space_group": "R-3m", "property": "Bader charges", "method": {"name": "r²SCAN+rVV10, with Bader's analysis of the density", "program": "our DFT code", "known_error": "In our tests on over 100 crystals, our DFT code's and VASP's mean charges of an element differed by 0.01 e in the median, and by about 0.3 e at most, in perchlorates, where our DFT code's match a calculation with all the electrons."}, "notes": ["A Bader charge is not an oxidation state: in a salt it's usually smaller, and in an alloy it also counts how the atoms share the space.", "Our own script averages the atoms' charges, and gives any maximum of the density on a bond between two like atoms of a non-metal or metalloid to those atoms.", "The values leave out spin–orbit coupling.", "The remaining notes are on the crystal's structure and ground state.", "The gap in r²SCAN+rVV10 is typically 20 to 30% too narrow, by our tests.", "With spin–orbit coupling a gap in r²SCAN+rVV10 is usually too narrow, so it needn't be nearer the real one than the gap without."], "structure": {"cell": {"a": 3.852, "c": 24.467}, "sites": [["Th", "3a", 0, 0, 0], ["H", "6c", 0, 0, 0.3149], ["Br", "6c", 0, 0, 0.4234]], "relaxed_in": "r²SCAN+rVV10", "starting_structure": "a calculated one from the Alexandria database"}, "values": {"mean_charges_e": {"Th": 2.34, "H": -0.57, "Br": -0.6}, "mean_basin_volumes_Å3": {"Th": 19.1, "H": 6.0, "Br": 34.5}}, "ground_state": {"method": "r²SCAN+rVV10", "program": "our DFT code", "energy_above_hull_meV_per_atom": 0, "magnetic_order": "none"}, "notes_on_the_results": {"notes": ["The basins leave out 4% of the cell, where the density is under 0.001 electrons per bohr³."]}, "run_times": {"this_property": ["Our DFT code, r²SCAN+rVV10 single point with Bader charges (5 atoms, 432 k-points): 11 s on 4 vCPUs (Intel Xeon)."]}}